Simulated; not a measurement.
{"material": "amorphous SiO₂/largely crystalline HfO₂ with an oxide layer of 75% Sn and 25% Mo", "family": "dipole layers between amorphous silica and largely crystalline hafnia", "design": {"dopant": "Sn", "codopant": "Mo", "share": 25}, "added_cations_1e14_per_cm2": {"Mo": 1.81, "Sn": 5.44}, "method": "Learned potentials made this structure. NEP89 quenched the two films, and PET-MAD relaxed them, and then, with every mass set to 25 u, melted the middle of the stack at 5000 K, held it at 3200 K for 4.5 ps, cooled it to 1400 K in 9 ps and then to 100 K, and relaxed it. r²SCAN at 500 eV (PAW, Γ point, dipole correction) then relaxed it for up to 12 steps, towards 0.12 eV/Å. Atoms tagged 0 stayed where the potentials put them, and those tagged 2 moved as one body. The undoped stacks' and crystalline oxides' values were calculated beforehand in the DFT code, with the same PAW files. A threshold shift is the vacuum step of a blank, which is the same stack with a layer of HfO₂, less this stack's.", "check_against_measurements": "This method missed its check: for six elements, differences between mean shifts were 0.32 V off, where 0.25 was allowed and predicting no change gives 0.44. That supports a large change's direction, and not its size. The other quantities are unchecked. No measured shift was compared for Mo. No measured shift was compared for Sn.", "limits": "There is no silicon channel, gate metal or fixed charge, and the layer was put at the interface by hand. The potentials have no explicit long-range electrostatics. PET-MAD's energies favour large dipoles more than r²SCAN's do, so it probably exaggerates differences between layers. The slab's free faces can set its gap. The melt's height is fixed by an assumed volume for each oxide, which the added thickness mostly repeats.", "note": "This is one small glass. Its step scatters from glass to glass by 0.6 to 1.2 V, depending on the layer, so only the mean of many is a prediction. A state's shares are as the DFT code divides it among the atoms, and another division would give other shares.", "zero_of_the_shifts": "The blank only adds HfO₂ to HfO₂, which should shift nothing, yet its vacuum step lies 0.26 ± 0.05 V from that of the stack with no layer, for an unknown cause. So the zero of these shifts is unsure by about that much, and those from the blank were mostly more negative than the measured ones. This layer's mean shift is negative from the blank and positive from the stack with no layer, so the calculation doesn't show which way it moves a threshold.", "threshold_shift_of_all_cells_V": {"mean": -0.128, "standard_error": 0.074, "cells": 120, "mean_from_the_stack_with_no_layer": 0.146}, "r2SCAN": {"vacuum_step_hafnia_less_silica_eV": -1.649, "slab_gap_eV": 2.579, "highest_filled_state_shares": {"O": 0.95, "Si": 0.0, "Hf": 0.04, "Sn": 0.0, "Mo": 0.0}, "lowest_empty_state_shares": {"O": 0.52, "Si": 0.01, "Hf": 0.03, "Sn": 0.24, "Mo": 0.2}, "threshold_shift_V": 0.546, "largest_force_left_eV_per_angstrom": 0.115, "dopants": {"Mo": {"effective_coordination_number": 3.87, "oxygen_bond_angstrom": 1.762, "share_of_its_oxygens_on_Si": 0.12, "share_of_its_oxygens_on_Hf": 0.38}, "Sn": {"effective_coordination_number": 4.8, "oxygen_bond_angstrom": 2.005, "share_of_its_oxygens_on_Si": 0.44, "share_of_its_oxygens_on_Hf": 0.4}}, "Si_O_Si_bridges": 42, "oxygens_on_one_Si": 12, "O_O_bonds": 0}, "structure_from_the_learned_potentials": {"cell_angstrom": [10.5, 10.5, 30.0], "elements": "O Si O Si O O Si Si O Si O Si O O O O Si O O O O Si Si O O O Si O O O O O Si O O O O Si O O O O Si O O Si Si Si O O O Si O O Si O O O O O O Si Si O O O O O Si Si Si Si O O O O O Hf O Hf O Hf O O O O Hf O O O Hf O O O Hf Hf O O O O O Hf O O O Hf O O O O O Hf Hf Hf Hf Hf Hf O O Hf O O O O Hf Hf O Hf O O Hf O Hf O O O O Hf Hf Hf O O O O O Sn O O O Mo Mo O Sn Sn O O O O O O O O O Sn O Sn O O Sn O", "tags": "11000111100000111010100001100110101010001001010000001100100111111111110012121112111122121221121111122122122212211212212221221212222211112212121111111111111111111111111111", "positions_angstrom": [[0.899, 8.055, 13.002], [6.406, 2.264, 11.287], [5.775, 4.204, 5.716], [0.482, 7.724, 6.359], [7.397, 4.171, 7.726], [3.017, 3.725, 10.136], [5.292, 10.453, 10.336], [8.972, 5.035, 15.749], [9.591, 4.083, 11.591], [7.151, 4.893, 6.279], [1.87, 5.605, 8.595], [2.647, 4.184, 8.605], [4.549, 8.046, 6.617], [10.038, 4.964, 7.591], [6.796, 2.59, 9.766], [7.534, 5.335, 10.339], [6.398, 6.494, 10.037], [0.224, 9.252, 5.815], [7.408, 7.804, 10.05], [6.677, 8.81, 7.73], [5.522, 0.923, 11.585], [1.114, 0.074, 6.268], [10.056, 5.0, 5.96], [2.691, 8.866, 8.52], [0.391, 0.531, 7.636], [3.014, 2.378, 12.376], [5.766, 5.967, 15.532], [0.072, 7.45, 7.935], [1.223, 1.496, 5.486], [10.124, 6.051, 10.06], [8.882, 9.822, 11.562], [8.544, 4.627, 5.455], [3.222, 9.46, 9.895], [0.797, 4.043, 5.479], [3.504, 7.667, 12.81], [3.434, 2.932, 5.771], [6.761, 10.363, 9.689], [5.918, 7.465, 7.248], [4.088, 4.281, 7.87], [10.306, 6.548, 5.477], [0.6, 9.137, 15.753], [8.363, 1.619, 7.821], [0.286, 5.98, 8.615], [10.251, 1.33, 12.586], [2.669, 10.062, 6.321], [8.989, 5.494, 11.084], [9.507, 0.617, 8.443], [7.537, 9.067, 9.076], [5.611, 6.534, 8.541], [2.092, 7.518, 6.307], [8.942, 9.605, 8.548], [4.738, 3.371, 6.673], [7.858, 1.874, 11.949], [9.692, 1.199, 9.966], [7.131, 2.637, 8.21], [1.788, 3.089, 7.733], [3.454, 5.05, 12.356], [5.706, 2.26, 7.444], [6.842, 6.506, 6.311], [5.271, 6.016, 13.995], [3.891, 0.449, 9.594], [9.138, 0.926, 11.467], [4.415, 6.333, 12.617], [5.391, 6.455, 11.308], [5.368, 3.446, 11.7], [1.297, 3.025, 14.362], [4.688, 8.93, 10.494], [2.143, 9.227, 11.057], [2.311, 8.784, 12.643], [3.712, 3.612, 11.623], [1.808, 2.898, 6.095], [3.081, 8.616, 6.955], [0.929, 7.856, 18.265], [1.943, 9.121, 24.541], [8.941, 0.371, 20.89], [5.444, 9.118, 24.537], [2.299, 7.025, 15.908], [0.236, 6.803, 20.461], [1.852, 8.084, 20.686], [3.694, 2.721, 24.103], [1.882, 0.287, 20.891], [5.297, 9.626, 19.278], [7.504, 5.811, 15.668], [9.951, 1.459, 15.719], [3.696, 4.191, 22.712], [7.196, 4.189, 22.721], [3.618, 1.772, 20.407], [1.952, 6.678, 24.485], [7.709, 6.074, 18.532], [0.193, 4.194, 22.724], [7.193, 2.716, 24.107], [8.821, 8.99, 17.158], [5.311, 2.867, 20.409], [8.943, 6.677, 24.492], [3.776, 6.854, 20.39], [0.246, 1.616, 20.332], [1.886, 2.86, 20.659], [1.702, 4.37, 17.041], [1.977, 5.582, 20.844], [1.947, 3.869, 24.533], [7.198, 1.464, 22.521], [5.155, 4.007, 18.441], [3.702, 6.719, 22.527], [0.186, 1.468, 22.526], [5.415, 0.374, 20.888], [5.446, 5.308, 23.009], [0.191, 9.439, 22.727], [7.197, 6.717, 22.53], [8.832, 5.588, 20.879], [3.692, 9.439, 22.72], [8.942, 3.868, 24.541], [0.936, 2.637, 16.531], [1.965, 4.262, 19.025], [3.695, 7.97, 24.114], [2.024, 9.481, 19.294], [0.193, 7.972, 24.12], [8.944, 5.309, 23.017], [3.572, 0.293, 19.03], [5.445, 1.425, 24.473], [7.194, 7.969, 24.117], [3.693, 1.464, 22.521], [0.135, 5.356, 19.055], [7.196, 9.436, 22.723], [5.445, 6.675, 24.486], [8.763, 9.727, 19.228], [0.192, 2.721, 24.111], [4.748, 1.196, 14.611], [5.445, 0.053, 23.004], [0.196, 6.72, 22.535], [8.942, 9.12, 24.545], [1.942, 0.056, 23.01], [5.441, 3.867, 24.534], [7.134, 6.93, 20.439], [2.546, 10.098, 13.522], [9.068, 2.83, 20.335], [7.336, 0.569, 15.611], [1.942, 1.429, 24.478], [8.942, 0.056, 23.011], [7.118, 1.921, 20.395], [1.947, 5.31, 23.011], [5.238, 4.889, 16.573], [8.94, 1.426, 24.484], [9.108, 8.09, 20.307], [6.983, 8.432, 18.851], [7.147, 0.483, 18.976], [7.483, 7.491, 17.113], [3.71, 8.304, 18.923], [5.204, 10.025, 17.101], [9.218, 4.041, 16.978], [5.666, 0.903, 16.122], [0.816, 7.542, 16.477], [8.628, 8.837, 14.341], [9.505, 8.344, 12.674], [9.22, 10.221, 15.572], [3.504, 2.918, 18.65], [0.572, 2.565, 18.54], [5.447, 8.152, 20.74], [8.843, 6.574, 12.289], [9.881, 6.42, 16.009], [5.577, 5.643, 20.762], [3.726, 5.446, 18.934], [5.605, 2.319, 17.123], [9.168, 4.323, 14.354], [8.885, 4.382, 19.003], [0.158, 10.433, 18.938], [2.76, 1.466, 14.112], [2.429, 1.434, 16.07], [7.108, 3.493, 18.944], [10.247, 3.193, 13.198], [5.779, 7.488, 16.154]]}, "structure_after_r2SCAN": {"cell_angstrom": [10.5, 10.5, 30.0], "elements": "O Si O Si O O Si Si O Si O Si O O O O Si O O O O Si Si O O O Si O O O O O Si O O O O Si O O O O Si O O Si Si Si O O O Si O O Si O O O O O O Si Si O O O O O Si Si Si Si O O O O O Hf O Hf O Hf O O O O Hf O O O Hf O O O Hf Hf O O O O O Hf O O O Hf O O O O O Hf Hf Hf Hf Hf Hf O O Hf O O O O Hf Hf O Hf O O Hf O Hf O O O O Hf Hf Hf O O O O O Sn O O O Mo Mo O Sn Sn O O O O O O O O O Sn O Sn O O Sn O", "tags": "11000111100000111010100001100110101010001001010000001100100111111111110012121112111122121221121111122122122212211212212221221212222211112212121111111111111111111111111111", "positions_angstrom": [[0.76, 8.298, 12.999], [6.368, 2.315, 11.279], [5.775, 4.204, 5.716], [0.482, 7.724, 6.359], [7.397, 4.171, 7.726], [3.024, 3.756, 10.116], [5.266, 10.499, 10.292], [8.867, 5.538, 15.558], [9.489, 4.083, 11.639], [7.151, 4.893, 6.279], [1.87, 5.605, 8.595], [2.647, 4.184, 8.605], [4.549, 8.046, 6.617], [10.038, 4.964, 7.591], [6.796, 2.606, 9.765], [7.487, 5.354, 10.362], [6.373, 6.509, 10.025], [0.224, 9.252, 5.815], [7.385, 7.817, 10.059], [6.677, 8.81, 7.73], [5.497, 0.966, 11.545], [1.114, 0.074, 6.268], [10.056, 5.0, 5.96], [2.691, 8.866, 8.52], [0.391, 0.531, 7.636], [2.987, 2.393, 12.267], [5.693, 6.431, 15.346], [0.072, 7.45, 7.935], [1.223, 1.496, 5.486], [10.1, 6.013, 10.055], [8.785, 9.861, 11.419], [8.544, 4.627, 5.455], [3.178, 9.559, 9.867], [0.797, 4.043, 5.479], [3.313, 7.741, 12.657], [3.434, 2.932, 5.771], [6.733, 10.369, 9.653], [5.918, 7.465, 7.248], [4.088, 4.281, 7.87], [10.306, 6.548, 5.477], [0.389, 9.762, 15.424], [8.363, 1.619, 7.821], [0.286, 5.98, 8.615], [10.133, 1.295, 12.639], [2.669, 10.062, 6.321], [8.953, 5.501, 11.094], [9.507, 0.617, 8.443], [7.537, 9.067, 9.076], [5.611, 6.534, 8.541], [2.092, 7.518, 6.307], [8.942, 9.605, 8.548], [4.738, 3.371, 6.673], [7.821, 1.917, 11.96], [9.7, 1.242, 9.954], [7.131, 2.637, 8.21], [1.788, 3.089, 7.733], [3.409, 5.099, 12.329], [5.706, 2.26, 7.444], [6.842, 6.506, 6.311], [5.202, 6.29, 13.836], [3.894, 0.512, 9.507], [9.09, 0.958, 11.427], [4.284, 6.452, 12.492], [5.283, 6.522, 11.21], [5.346, 3.501, 11.696], [1.226, 3.286, 14.113], [4.611, 9.013, 10.52], [2.051, 9.425, 11.006], [2.204, 8.944, 12.579], [3.684, 3.664, 11.601], [1.808, 2.898, 6.095], [3.081, 8.616, 6.955], [0.725, 8.463, 17.911], [1.712, 9.755, 24.27], [8.709, 0.985, 20.617], [5.212, 9.753, 24.265], [2.212, 7.709, 15.664], [0.017, 7.419, 20.198], [1.604, 8.705, 20.379], [3.463, 3.356, 23.832], [1.667, 0.893, 20.602], [5.073, 10.217, 19.022], [7.423, 6.36, 15.452], [9.7, 2.069, 15.241], [3.465, 4.825, 22.441], [6.965, 4.824, 22.45], [3.384, 2.36, 20.141], [1.721, 7.312, 24.214], [7.546, 6.723, 18.265], [-0.038, 4.828, 22.453], [6.962, 3.351, 23.836], [8.624, 9.615, 16.879], [5.081, 3.46, 20.183], [8.712, 7.311, 24.221], [3.529, 7.461, 20.11], [0.027, 2.21, 20.074], [1.652, 3.477, 20.408], [1.55, 4.845, 16.734], [1.752, 6.205, 20.58], [1.716, 4.504, 24.261], [6.966, 2.099, 22.25], [4.942, 4.61, 18.295], [3.471, 7.353, 22.255], [-0.045, 2.102, 22.255], [5.198, 0.984, 20.617], [5.215, 5.942, 22.738], [-0.04, 10.074, 22.456], [6.965, 7.352, 22.259], [8.608, 6.204, 20.61], [3.461, 10.073, 22.449], [8.71, 4.503, 24.269], [0.814, 3.112, 16.297], [1.738, 4.84, 18.755], [3.464, 8.604, 23.842], [1.802, 10.092, 18.985], [-0.038, 8.607, 23.849], [8.712, 5.944, 22.745], [3.362, 0.884, 18.748], [5.214, 2.06, 24.202], [6.963, 8.604, 23.846], [3.461, 2.098, 22.25], [-0.062, 5.961, 18.792], [6.965, 10.071, 22.451], [5.214, 7.309, 24.215], [8.544, 10.337, 18.959], [-0.039, 3.356, 23.84], [4.55, 1.686, 14.521], [5.214, 0.687, 22.732], [-0.035, 7.354, 22.264], [8.71, 9.755, 24.274], [1.711, 0.691, 22.738], [5.21, 4.501, 24.262], [6.907, 7.548, 20.164], [2.561, 10.211, 13.501], [8.874, 3.435, 20.058], [7.204, 1.124, 15.323], [1.711, 2.064, 24.206], [8.711, 0.691, 22.739], [6.906, 2.522, 20.135], [1.716, 5.944, 22.739], [5.171, 5.421, 16.446], [8.709, 2.06, 24.212], [8.892, 8.702, 20.032], [6.771, 9.041, 18.576], [6.938, 1.102, 18.701], [7.299, 8.116, 16.839], [3.485, 8.894, 18.653], [5.105, 10.507, 16.869], [9.039, 4.586, 16.829], [5.554, 1.435, 15.958], [0.672, 8.147, 16.136], [8.415, 9.17, 14.172], [9.358, 8.439, 12.612], [9.033, 10.732, 15.19], [3.286, 3.502, 18.409], [0.415, 3.079, 18.272], [5.222, 8.754, 20.474], [8.801, 6.643, 12.253], [9.841, 6.896, 15.719], [5.357, 6.24, 20.438], [3.466, 6.042, 18.668], [5.432, 2.831, 16.978], [9.083, 4.693, 14.249], [8.66, 5.019, 18.783], [-0.072, 11.02, 18.658], [2.551, 1.627, 14.009], [2.151, 1.692, 15.964], [6.892, 4.127, 18.765], [9.93, 3.175, 13.33], [5.628, 7.99, 15.858]]}, "run_times": ["melt and quench of 2 cells with the learned potential PET-MAD, 64 runs (170 atoms): 3,435 to 5,877 s each on 4 vCPUs (AMD EPYC, Intel Xeon).", "r²SCAN relaxation, 128 runs (170 atoms): 149 to 1,060 s each on 16 vCPUs (AMD EPYC, Intel Xeon).", "HSE06 single point, 3 runs (170 atoms): 478 to 799 s each on 16 vCPUs (AMD EPYC, Intel Xeon)."]}